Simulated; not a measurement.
{"formula": "CaBeSiO4", "space_group": "Cm", "property": "spin–orbit splittings at the band edges", "method": {"name": "r²SCAN with spin–orbit coupling", "program": "dft", "known_error": "In our tests on 11 semiconductors with no atom heavier than tellurium, r²SCAN's split-off energies were typically 5% under the measured ones (in Carrier and Wei, arXiv:cond-mat/0403409), while its gaps are usually too narrow, and its spin splittings have had only one test against measurement (Sakano et al., arXiv:1205.3005)."}, "notes": ["The bands, and so the gap, were made self-consistent with spin–orbit coupling, with no atom moved.", "Coordinates of k are in the reciprocal axes of the conventional cell.", "The remaining notes are on the crystal's structure and ground state.", "The gap in r²SCAN is typically 20 to 30% too narrow, by our tests."], "values": {"r²SCAN_gap_without_the_coupling_eV": 4.98, "r²SCAN_gap_with_the_coupling_eV": 4.98, "valence_top_at": "zone-boundary point k = (1, 0, −0.5)", "conduction_bottom_at": "Γ", "valence_spin_splitting_meV": 0, "valence_spin_splitting_coefficient_α_eV_Å": "under 0.05", "conduction_spin_splitting_meV": 0, "conduction_spin_splitting_coefficient_α_eV_Å": "under 0.05"}, "structure": {"cell": {"a": 8.217, "b": 5.118, "c": 4.749, "beta": 125.01}, "sites": [["Ca", "2a", 0, 0, 0], ["Be", "2a", 0.2724, 0, 0.794], ["Si", "2a", 0.5177, 0, 0.5377], ["O", "2a", 0.3065, 0, 0.4931], ["O", "2a", 0.4848, 0, 0.1657], ["O", "4b", 0.1466, 0.2487, 0.7642]], "relaxed_in": "r²SCAN", "starting_structure": "a calculated one from the Alexandria database"}, "ground_state": {"method": "r²SCAN", "program": "dft", "energy_above_hull_meV_per_atom": 69, "magnetic_order": "none"}, "notes_on_the_results": {"notes": ["Without the coupling, neither edge is a threefold level that lies clear of the other bands, so no split-off energy is given.", "Spins at the valence edge: the band's two branches lie within 1 meV of each other. Near the zone-boundary point k = (1, 0, −0.5) they have no splitting that is linear in k, or one with a coefficient under 0.05 eV Å. The fit gives about 0.007, which is too small to be resolved here.", "Spins at the conduction edge: the band's two branches lie within 1 meV of each other. Near Γ they have no splitting that is linear in k, or one with a coefficient under 0.05 eV Å. The fit gives about 0.007, which is too small to be resolved here."]}, "run_times": {"this_property": ["r²SCAN+SOC single point with band energies (7 atoms, 5×5×5 k-mesh, with a search for the band edges over many further k-points): 17 s on 16 vCPUs (Intel Xeon)."]}}